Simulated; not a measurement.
{"formula": "CoNi3Rh3", "space_group": "P6_3/m", "property": "Bader charges", "method": {"name": "r²SCAN, with Bader's analysis of the density", "program": "our DFT code", "known_error": "In our tests on over 100 crystals, our DFT code's and VASP's mean charges of an element differed by 0.01 e in the median, and by about 0.3 e at most, in perchlorates, where our DFT code's match a calculation with all the electrons."}, "notes": ["A Bader charge is not an oxidation state: in a salt it's usually smaller, and in an alloy it also counts how the atoms share the space.", "Our own script averages the atoms' charges, and gives any maximum of the density on a bond between two like atoms of a non-metal or metalloid to those atoms.", "Electrons between the atoms, as in an electride, count as an atom's unless the density has a maximum there.", "The remaining notes are on the crystal's structure and ground state.", "r²SCAN puts the magnetic metals Cr, Fe and Co too low in energy beside many of their compounds, so one that has been made can seem unstable, most of all where that element is among its competing phases.", "r²SCAN can give a metal moments that are too large, or that the real one lacks, and can choose the wrong order."], "caution": "The crystal's structure or ground state is in some doubt; see the notes after the results.", "values": {"mean_charges_e": {"Co": 0.4, "Ni": 0.1, "Rh": -0.24}, "mean_basin_volumes_Å3": {"Co": 10.2, "Ni": 10.6, "Rh": 14.5}}, "structure": {"cell": {"a": 6.88, "c": 4.181}, "sites": [["Co", "2c", "1/3", "2/3", 0.25], ["Ni", "6h", 0.0441, 0.2272, 0.25], ["Rh", "6h", 0.4635, 0.373, 0.25]], "relaxed_in": "r²SCAN", "starting_structure": "a calculated one from the Alexandria database"}, "ground_state": {"method": "r²SCAN", "program": "our DFT code", "energy_above_hull_meV_per_atom": 28, "magnetic_order": "ferromagnetic"}, "notes_on_the_results": {"notes": ["The remaining notes are on the crystal's structure and ground state.", "The ground state leaves out spin–orbit coupling, which is strong on Rh, and can change or remove the moments, and with them the order and any gap."]}, "run_times": {"this_property": ["Our DFT code, r²SCAN single point with Bader charges (14 atoms, 588 k-points, spin-polarised): 38 s on 16 vCPUs (Intel Xeon)."]}}